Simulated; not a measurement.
{"formula": "CaCoHf2N4", "space_group": "Cmcm", "property": "band gap", "method": {"name": "HSE06, without phonons or spin–orbit coupling, but for the values that name the coupling", "program": "dft", "known_error": "In our tests on 44 magnetic insulators of 3d metals, HSE06 missed the measured gap, mostly an edge of absorption, by 0.7 eV on average, and was usually too wide."}, "notes": ["Whether the gap is direct is judged in the zone of the magnetic cell, which is twice as large as the crystal's primitive cell and folds its bands.", "HSE06 can open a false gap in a magnetic chalcogenide, pnictide or intermetallic compound of V, Cr, Fe, Co or Ni that is really a metal, or make a real gap far too wide: in one of our tests three times the measured one.", "That is with the moments along c, and is only an estimate, since a magnet's band edges may be other states in the two methods.", "The remaining notes are on the crystal's structure and ground state.", "r²SCAN can choose the wrong magnetic order, or give one to a crystal that really has none.", "r²SCAN puts the magnetic metals Cr, Fe and Co too low in energy beside many of their compounds, so this crystal's energy above the hull may be too high."], "caution": "The crystal's structure or ground state is in some doubt; see the notes after the results.", "values": {"band_gap_eV": 1.02, "gap_type": "indirect", "least_direct_gap_eV": 1.36, "band_gap_with_spin_orbit_eV": 1.02}, "structure": {"cell": {"a": 3.224, "b": 10.875, "c": 11.134}, "sites": [["Ca", "4c", 0, 0.1049, 0.25], ["Co", "4c", 0, 0.8409, 0.25], ["Hf", "8f", 0, 0.3666, 0.051], ["N", "4a", 0, 0, 0], ["N", "4c", 0, 0.4373, 0.25], ["N", "8f", 0, 0.2616, 0.6088]], "relaxed_in": "r²SCAN", "starting_structure": "a calculated one from the Alexandria database"}, "ground_state": {"method": "r²SCAN", "program": "dft", "energy_above_hull_meV_per_atom": 53, "band_gap_eV": 0.42, "band_gap_with_spin_orbit_eV": 0.42, "magnetic_order": "antiferromagnetic"}, "notes_on_the_results": {"notes": ["Spin–orbit coupling doesn't change the gap in r²SCAN on this structure, and so is taken not to change HSE06's.", "The remaining notes are on the crystal's structure and ground state.", "In its magnetic order, a distortion shifts atoms by up to 0.01 Å, which is averaged out in the structure that is given."]}, "run_times": {"this_property": ["HSE06 single point with band energies (32 atoms, 18 k-points, bands at 10 k-points, spin-polarised): 1.8 min on 32 vCPUs (Intel Xeon)."]}}